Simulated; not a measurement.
{"formula": "Mg2In2Se5", "space_group": "P-3m1", "property": "point defect", "of": {"defect": "interstitial H"}, "method": {"name": "DD-RSH-CAM supercell at one k-point, with the atoms held where r²SCAN+rVV10 left them after a search in PBEsol, and corrected for its size", "program": "VASP 6.6.1, with our DFT code for the band gap and the permittivities, and pydefect 0.10.1 for the correction", "known_error": "Hydrogen's levels were 0.13 eV from measured ones on average in eight semiconductors."}, "notes": ["Charges from +1 to −1 were calculated, in a supercell of 63 atoms whose images lie 10.6 Å apart. There, at one mean-value k-point, away from Γ, VASP relaxed eleven defect structures with PBEsol, and then, with r²SCAN+rVV10, the best at each charge that the defect held. A relaxation stops, often at its first step in the second functional, once it is predicted to gain under 4 meV more in the first or 8 meV in the second, and that gain is counted. One that runs out of steps may have up to 50 meV left. The size correction (after Kumagai and Oba) uses a static permittivity of 9.0 to 13.5 by axis.", "Only its likeliest places were calculated, so a lower one may have been missed. Only the nearest neighbours are listed, so longer bonds may be left out."], "caution": "The crystal's structure or ground state is in some doubt; see the notes after the results.", "values": {"host_band_gap_eV": 1.87, "stable_charges": [1, -1], "transition_levels": [{"charges": "+1/-1", "above_valence_band_eV": 1.66, "below_conduction_band_eV": 0.21}]}, "structure": {"cell": {"a": 4.021, "c": 16.431}, "sites": [["Mg", "2d", "1/3", "2/3", 0.0957], ["In", "2d", "1/3", "2/3", 0.6714], ["Se", "1a", 0, 0, 0], ["Se", "2d", "1/3", "2/3", 0.404], ["Se", "2d", "1/3", "2/3", 0.8233]], "relaxed_in": "r²SCAN+rVV10", "starting_structure": "a calculated one, made by putting other elements into a structure from the Materials Project or the Crystallography Open Database and relaxing it with the learned potential PET-OMat"}, "ground_state": {"method": "r²SCAN+rVV10", "program": "our DFT code", "energy_above_hull_meV_per_atom": 11, "magnetic_order": "none"}, "notes_on_the_results": {"notes": ["VASP then ran DD-RSH-CAM on two of the defect's structures and on the perfect cell, with the atoms held. Those are the states that were stable in r²SCAN or might become so, and the hybrid hasn't tested any other charge. The valence-band top is the perfect cell's highest level, moved by r²SCAN's step from its k-point to the true top, and the gap of 1.9 eV is DD-RSH-CAM's by our DFT code. DD-RSH-CAM's share of exact exchange falls from 100% at short range to 16% at long range, which is the inverse of the crystal's electronic permittivity, and is half way between at 0.4 Å.", "As the Fermi level rises through the gap, the defect's charge goes from +1 to −1. (+1/−1) lies 1.66 eV above the valence-band top and 0.21 eV below the conduction-band bottom. It takes more than one electron at once (negative U), and there the charge 0 lies 0.20 eV higher by a hydrogen-like estimate.", "Counting from the valence-band top, the study from r²SCAN+rVV10's energies, in HSE06's gap of 1.4 eV, has (+1/−1) at 1.26 eV. That puts (+1/−1) 0.19 eV below HSE06's conduction-band bottom.", "At a charge of +1, it has 1 Se at 1.53 Å. At a charge of −1, it has 3 In at 2.03 to 2.13 Å.", "The remaining notes are on the crystal's structure and ground state.", "At its size, the gap in r²SCAN+rVV10 is typically 20 to 40% too narrow, by our tests, and can be under half the real one."]}, "run_times": {"this_property": ["Our DFT code, r²SCAN DFPT permittivity and Born charges with their ground state (9 atoms, 144 k-points, 288-point k-mesh for the density and further k-points of its own for the field's response): 2.7 min on 4 vCPUs (AMD EPYC 9R45).", "Our DFT code, RPA@r²SCAN dielectric matrix at one q-point with its ground state (9 atoms, 4 k-points, 960 empty bands, 150 eV screening cutoff): 18 s on 16 vCPUs (Intel Xeon).", "Our DFT code, DD-RSH-CAM single point (9 atoms, 98 k-points): 48 s on 16 vCPUs (Intel Xeon).", "Our DFT code, r²SCAN single point, 2 runs (9 atoms): 5 s (72 k-points) and 7 s (225 k-points) on 4 vCPUs.", "Our DFT code, r²SCAN single point with band energies, 2 runs (9 atoms, 72 k-points): 6 s (bands at 4 k-points) and 10 s (bands at 59 k-points) on 4 vCPUs.", "Our DFT code, HSE06 single point (9 atoms, 98 k-points): 62 s on 16 vCPUs (Intel Xeon).", "Our DFT code, r²SCAN single point with band energies (9 atoms, 98 k-points, bands at 4 k-points): 7 s on 4 vCPUs (Intel Xeon 6975P-C).", "Our DFT code, r²SCAN DFPT Γ-point phonons, permittivity and Born charges with their ground state (9 atoms, 144 k-points, 288-point k-mesh for the density and further k-points of its own for the field's response): 3.3 min on 4 vCPUs (AMD EPYC 9R45).", "pydefect, finite-size charge corrections, 20 runs: 2 to 4 s each on 4 vCPUs, summing to 51 s.", "Its runs, timed or not, include those on the perfect crystal, and the semilocal search for the defect's structures."]}}